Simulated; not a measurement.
{"formula": "Y3GeO2", "space_group": "Immm", "property": "relaxed structure and formation energy", "method": {"name": "r²SCAN", "program": "dft", "known_error": "On oxides and halides in our tests, it missed measured formation enthalpies by 0.07 eV per atom and volumes by 1% on average. Its competing phases and elements may have used one too. Put on one zero, their energies agreed within 0.13 meV per atom in nine of ten, but about one magnetic run in fifty ended in another state."}, "notes": ["The hull is built from a list of measured and predicted phases of these elements, in the same method. Most of those were relaxed by a learned potential and then loosely by DFT, which in a few left the potential's cell as it was.", "In our tests the cohesive energies of 22 transition metals missed by 0.4 eV per atom on average, and a compound carries its elements' errors in proportion.", "The states at the Fermi level are averaged over about 0.1 eV.", "A label such as Y1 counts that element's sites, in the structure's order.", "The formation energy is relative to hcp Y (ferromagnetic in r²SCAN, unlike the real metal; the moments lower it by about 40 meV per atom), diamond Ge and O₂ molecules.", "Our list of phases has no other structure of this formula, so none was compared."], "structure": {"cell": {"a": 3.572, "b": 5.431, "c": 10.937}, "sites": [["Y", "2a", 0, 0, 0], ["Y", "4i", 0, 0, 0.3085], ["Ge", "2d", 0.5, 0, 0.5], ["O", "4j", 0.5, 0, 0.1633]], "relaxed_in": "r²SCAN", "before_relaxation": {"source": "a guess, made by putting other elements into a structure that a learned potential had relaxed, and scaling its cell", "space_group": "Immm", "cell": {"a": 3.675, "b": 5.155, "c": 11.009}, "sites": [["Y", "2a", 0, 0, 0], ["Y", "4i", 0, 0, 0.3414], ["Ge", "2d", 0.5, 0, 0.5], ["O", "4j", 0.5, 0, 0.1687]]}}, "values": {"formation_energy_eV_per_atom": -2.21, "energy_above_hull_meV_per_atom": 353, "cohesive_energy_eV_per_atom": 5.86, "band_gap_eV": 0.0, "states_at_fermi_level_per_eV_per_atom": 0.37, "unenhanced_sommerfeld_coefficient_mJ_per_K2_per_mol_of_atoms": 0.86, "density_g_per_cm3": 5.81, "volume_Å3_per_atom": 17.68, "magnetic_order": "none", "dimensions_of_bonding": 3, "is_polar": false, "nearest_neighbours_Å": {"Y–O": 2.39, "Y–Ge": 2.72}, "neighbours": {"Y1": "4 O at 2.53 Å, 2 Ge at 2.72 Å and 4 Y (2 at 3.37 and 2 at 3.57 Å)", "Y2": "4 O (2 at 2.39 and 2 at 2.73 Å, the nearest two 97° apart), 2 Ge at 2.75 Å and 7 Y (1 at 3.37, 4 at 3.49 and 2 at 3.57 Å)", "Ge": "6 Y (2 at 2.72 and 4 at 2.75 Å) [octahedron, angles 81 to 99°]", "O": "6 Y (2 at 2.39, 2 at 2.53 and 2 at 2.73 Å) [OY₆ octahedron, uneven bonds, angles 86 to 97°]"}, "shortest_distances_of_other_pairs_Å": {"Ge–Ge": 3.57}, "lowest_mixture_of_other_formulas": [{"formula": "Y2O3", "space_group": "Ia-3", "share_of_atoms": 0.556, "formation_energy_eV_per_atom": -3.871, "structure_is_from": "the Materials Project"}, {"formula": "Y5Ge3", "space_group": "P6_3/mcm", "share_of_atoms": 0.444, "formation_energy_eV_per_atom": -0.927, "structure_is_from": "the Materials Project"}], "energy_above_that_mixture_meV_per_atom": 353}, "notes_on_the_results": {"notes": ["DFT reaches this structure both by itself and after a learned potential has taken the relaxation's first steps. No distortion of lower symmetry was looked for, except any that an order of spins or orbitals brings, so the crystal may be unstable against one.", "No lower state came from starting with parallel spins."]}, "run_times": {"relaxation_and_ground_state": ["The learned potential PET-MAD, first guess at the structure, which DFT may not use (6 atoms): 10 s on 4 vCPUs (Intel Xeon).", "r²SCAN single point, 6 runs (6 atoms): from 7 s (320 k-points, light settings) to 13 s (960 k-points) on 4 vCPUs (AMD EPYC), summing to 56 s.", "r²SCAN relaxation (6 atoms, 432 k-points, 6 steps): 7 s on 16 vCPUs (AMD EPYC).", "r²SCAN relaxation (6 atoms, 144 k-points, 6 steps): 7 s on 4 vCPUs (AMD EPYC).", "r²SCAN single point with band energies (6 atoms, 432 k-points, bands at 327 k-points): 8 s on 16 vCPUs (AMD EPYC).", "Together these used 8.9 vCPU-minutes."]}}